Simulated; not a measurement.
{"material": "amorphous SiO₂/largely crystalline HfO₂ with an oxide layer of 75% Mo and 25% Ti", "family": "dipole layers between amorphous silica and largely crystalline hafnia", "design": {"dopant": "Mo", "codopant": "Ti", "share": 25}, "added_cations_1e14_per_cm2": {"Mo": 5.44, "Ti": 1.81}, "method": "Learned potentials made this structure. NEP89 quenched the two films, and PET-MAD relaxed them, and then, with every mass set to 25 u, melted the middle of the stack at 5000 K, held it at 3200 K for 4.5 ps, cooled it to 1400 K in 9 ps and then to 100 K, and relaxed it. r²SCAN at 500 eV (PAW, Γ point, dipole correction) then relaxed it for up to 12 steps, towards 0.12 eV/Å. Atoms tagged 0 stayed where the potentials put them, and those tagged 2 moved as one body. The undoped stacks' and crystalline oxides' values were calculated beforehand in the DFT code, with the same PAW files. A threshold shift is the vacuum step of a blank, which is the same stack with a layer of HfO₂, less this stack's.", "check_against_measurements": "This method missed its check: for six elements, differences between mean shifts were 0.32 V off, where 0.25 was allowed and predicting no change gives 0.44. That supports a large change's direction, and not its size. The other quantities are unchecked. No measured shift was compared for Mo. Measured with Ti alone, in other stacks: about +0.25 V for 1 nm of its oxide (Maeng et al., Applied Physics Letters 96, 082905, 2010).", "limits": "There is no silicon channel, gate metal or fixed charge, and the layer was put at the interface by hand. The potentials have no explicit long-range electrostatics. PET-MAD's energies favour large dipoles more than r²SCAN's do, so it probably exaggerates differences between layers. The slab's free faces can set its gap. The melt's height is fixed by an assumed volume for each oxide, which the added thickness mostly repeats.", "note": "This is one small glass. Its step scatters from glass to glass by 0.6 to 1.2 V, depending on the layer, so only the mean of many is a prediction. A state's shares are as the DFT code divides it among the atoms, and another division would give other shares.", "zero_of_the_shifts": "The blank only adds HfO₂ to HfO₂, which should shift nothing, yet its vacuum step lies 0.26 ± 0.05 V from that of the stack with no layer, for an unknown cause. So the zero of these shifts is unsure by about that much, and those from the blank were mostly more negative than the measured ones.", "threshold_shift_of_all_cells_V": {"mean": -0.298, "standard_error": 0.073, "cells": 119, "mean_from_the_stack_with_no_layer": -0.015}, "r2SCAN": {"vacuum_step_hafnia_less_silica_eV": -2.136, "slab_gap_eV": 2.394, "highest_filled_state_shares": {"Si": 0.0, "O": 0.97, "Hf": 0.0, "Mo": 0.03, "Ti": 0.0}, "lowest_empty_state_shares": {"Si": 0.01, "O": 0.4, "Hf": 0.02, "Mo": 0.57, "Ti": 0.0}, "threshold_shift_V": 0.663, "largest_force_left_eV_per_angstrom": 0.1, "dopants": {"Mo": {"effective_coordination_number": 3.78, "oxygen_bond_angstrom": 1.771, "share_of_its_oxygens_on_Si": 0.17, "share_of_its_oxygens_on_Hf": 0.33}, "Ti": {"effective_coordination_number": 4.29, "oxygen_bond_angstrom": 1.859, "share_of_its_oxygens_on_Si": 0.5, "share_of_its_oxygens_on_Hf": 0.0}}, "Si_O_Si_bridges": 44, "oxygens_on_one_Si": 8, "O_O_bonds": 0}, "structure_from_the_learned_potentials": {"cell_angstrom": [10.5, 10.5, 30.0], "elements": "Si Si O O O O O Si O O Si O O O Si O O O Si O O Si Si O O O O Si O O O O Si O Si O Si O Si O O O O O Si O Si Si Si O O Si Si O O O O O O Si O O O O O Si O Si Si O Si O O O O Hf O Hf Hf Hf O O O O O O Hf Hf Hf O O O Hf Hf Hf O O O O O Hf O O O O Hf Hf O O Hf O Hf O O O Hf Hf O O O Hf Hf O O Hf O Hf Hf O Hf O Hf O O O O O O O O O O O O O O O O Mo Ti O O Mo O O O O O O Mo Mo O O O O Mo O Mo O Ti O O O O", "tags": "000111010100000011001001000110110001111011011111100000000101101100010110222122122112112112122112112122221111222212121212121111222122111111112222111111111111111111111111111111", "positions_angstrom": [[7.484, 8.54, 6.0], [7.099, 0.85, 5.989], [1.597, 6.34, 5.658], [5.44, 0.461, 11.587], [5.333, 4.816, 11.85], [7.945, 1.434, 11.417], [4.735, 9.194, 8.667], [1.694, 7.685, 10.837], [6.748, 2.186, 5.122], [0.279, 0.623, 10.749], [2.865, 2.581, 6.125], [6.34, 3.605, 7.233], [8.898, 7.745, 6.047], [1.711, 3.65, 5.688], [1.023, 4.974, 6.299], [5.766, 0.5, 6.888], [2.268, 4.491, 12.925], [8.066, 4.326, 12.062], [5.43, 6.338, 5.764], [4.28, 2.982, 5.485], [6.017, 2.629, 10.278], [6.027, 9.98, 8.139], [9.657, 0.68, 7.819], [10.007, 2.991, 11.344], [5.428, 6.012, 7.379], [2.886, 7.628, 7.615], [1.308, 4.886, 7.901], [3.252, 3.304, 13.436], [1.582, 6.302, 10.016], [9.919, 5.189, 6.108], [6.748, 0.275, 9.336], [10.433, 5.534, 12.217], [6.574, 5.019, 8.016], [10.076, 2.051, 8.613], [5.82, 3.424, 5.692], [1.596, 2.903, 9.956], [6.567, 1.169, 10.654], [3.886, 2.562, 12.136], [1.327, 5.803, 12.978], [6.456, 7.503, 5.334], [3.562, 1.28, 9.956], [9.762, 5.033, 9.79], [7.07, 8.876, 7.548], [1.993, 7.17, 12.367], [5.387, 4.097, 10.414], [6.421, 5.02, 9.586], [9.484, 4.572, 11.338], [3.952, 1.064, 11.522], [9.906, 9.764, 10.449], [3.097, 2.569, 7.724], [2.08, 8.963, 5.529], [1.762, 10.338, 6.359], [2.645, 7.499, 6.01], [8.332, 1.097, 7.009], [2.472, 10.2, 7.803], [7.482, 9.965, 5.188], [10.321, 6.966, 8.058], [2.762, 8.634, 10.085], [4.007, 6.961, 5.321], [0.484, 5.78, 8.983], [9.748, 2.331, 17.502], [2.395, 1.121, 5.604], [9.47, 9.974, 8.898], [3.938, 4.004, 9.706], [0.201, 0.15, 6.688], [9.241, 6.435, 6.937], [7.943, 5.784, 7.628], [0.21, 2.12, 10.134], [3.154, 8.936, 8.537], [0.302, 8.46, 10.706], [3.059, 2.703, 9.313], [5.884, 4.93, 5.036], [5.599, 4.18, 22.948], [5.601, 7.681, 22.941], [8.126, 0.687, 23.142], [5.532, 7.964, 20.827], [8.123, 7.685, 23.139], [4.342, 0.68, 24.525], [2.797, 2.691, 19.732], [9.592, 4.183, 24.537], [2.872, 7.677, 23.132], [3.147, 9.142, 17.77], [6.528, 7.981, 18.998], [0.352, 0.693, 22.943], [4.574, 7.14, 15.636], [3.719, 7.41, 20.185], [4.344, 4.178, 24.53], [0.034, 4.057, 20.859], [2.699, 7.873, 16.401], [5.632, 2.432, 24.905], [6.709, 9.254, 13.556], [0.348, 4.18, 22.954], [9.592, 7.684, 24.526], [2.503, 5.931, 19.405], [5.769, 3.959, 20.68], [3.193, 2.426, 24.959], [6.873, 9.405, 21.391], [7.147, 4.174, 19.361], [0.384, 9.435, 24.888], [7.215, 7.956, 16.269], [1.76, 9.431, 23.42], [0.35, 7.679, 22.943], [2.876, 0.683, 23.134], [3.193, 9.428, 24.946], [6.483, 6.08, 21.001], [6.001, 0.703, 20.821], [0.281, 0.559, 20.741], [9.283, 5.734, 20.663], [8.442, 5.938, 24.958], [9.596, 0.684, 24.528], [5.603, 0.69, 22.946], [1.756, 2.43, 23.433], [9.163, 8.34, 14.132], [5.632, 9.431, 24.892], [1.051, 3.524, 16.145], [7.008, 5.933, 23.43], [10.246, 8.762, 17.904], [8.124, 4.184, 23.151], [2.332, 2.142, 17.856], [3.194, 5.933, 24.956], [2.774, 9.296, 19.696], [7.011, 9.435, 23.429], [9.771, 2.258, 20.535], [9.172, 7.334, 18.746], [7.687, 6.059, 19.243], [1.205, 7.793, 19.249], [4.341, 7.678, 24.52], [1.756, 5.928, 23.433], [8.445, 9.434, 24.957], [10.434, 7.579, 20.831], [0.382, 5.935, 24.904], [7.008, 2.434, 23.435], [4.548, 9.786, 20.48], [6.828, 5.635, 14.523], [8.765, 0.804, 13.855], [1.659, 2.707, 21.387], [9.676, 9.423, 20.363], [2.238, 0.729, 20.038], [4.715, 2.17, 20.165], [1.491, 9.234, 21.361], [8.444, 2.433, 24.964], [5.632, 5.932, 24.897], [0.384, 2.43, 24.907], [2.872, 4.179, 23.148], [0.744, 8.145, 16.414], [6.805, 2.675, 13.616], [0.917, 5.958, 14.563], [4.495, 3.969, 14.248], [1.967, 0.208, 13.997], [6.108, 4.319, 13.395], [5.792, 10.073, 16.788], [6.396, 5.728, 17.467], [8.349, 9.565, 13.295], [2.775, 9.411, 14.858], [1.312, 4.219, 19.315], [2.968, 0.144, 12.402], [3.919, 4.548, 19.936], [6.909, 2.418, 21.396], [9.328, 5.222, 16.556], [6.226, 6.589, 15.942], [6.981, 9.534, 17.834], [1.374, 5.992, 21.262], [0.577, 10.086, 13.283], [8.622, 9.817, 17.189], [0.81, 0.736, 15.62], [10.396, 4.578, 15.389], [8.65, 9.452, 11.425], [0.733, 1.59, 17.177], [2.456, 2.089, 14.171], [8.427, 2.382, 12.926], [9.544, 3.545, 14.225], [2.718, 6.233, 17.504], [0.511, 0.134, 18.399], [6.951, 0.316, 19.087]]}, "structure_after_r2SCAN": {"cell_angstrom": [10.5, 10.5, 30.0], "elements": "Si Si O O O O O Si O O Si O O O Si O O O Si O O Si Si O O O O Si O O O O Si O Si O Si O Si O O O O O Si O Si Si Si O O Si Si O O O O O O Si O O O O O Si O Si Si O Si O O O O Hf O Hf Hf Hf O O O O O O Hf Hf Hf O O O Hf Hf Hf O O O O O Hf O O O O Hf Hf O O Hf O Hf O O O Hf Hf O O O Hf Hf O O Hf O Hf Hf O Hf O Hf O O O O O O O O O O O O O O O O Mo Ti O O Mo O O O O O O Mo Mo O O O O Mo O Mo O Ti O O O O", "tags": "000111010100000011001001000110110001111011011111100000000101101100010110222122122112112112122112112122221111222212121212121111222122111111112222111111111111111111111111111111", "positions_angstrom": [[7.484, 8.54, 6.0], [7.099, 0.85, 5.989], [1.597, 6.34, 5.658], [5.355, 0.416, 11.584], [5.332, 4.821, 11.911], [7.818, 1.402, 11.612], [4.735, 9.194, 8.667], [1.7, 7.711, 10.823], [6.748, 2.186, 5.122], [0.315, 0.642, 10.745], [2.865, 2.581, 6.125], [6.34, 3.605, 7.233], [8.898, 7.745, 6.047], [1.711, 3.65, 5.688], [1.023, 4.974, 6.299], [5.766, 0.5, 6.888], [2.247, 4.53, 12.813], [8.106, 4.38, 12.006], [5.43, 6.338, 5.764], [4.28, 2.982, 5.485], [6.022, 2.623, 10.352], [6.027, 9.98, 8.139], [9.657, 0.68, 7.819], [10.005, 2.999, 11.329], [5.428, 6.012, 7.379], [2.886, 7.628, 7.615], [1.308, 4.886, 7.901], [3.151, 3.343, 13.43], [1.605, 6.328, 10.001], [9.919, 5.189, 6.108], [6.729, 0.28, 9.365], [10.444, 5.589, 12.195], [6.574, 5.019, 8.016], [10.076, 2.051, 8.613], [5.82, 3.424, 5.692], [1.592, 2.95, 9.943], [6.517, 1.139, 10.709], [3.89, 2.549, 12.228], [1.337, 5.856, 12.954], [6.456, 7.503, 5.334], [3.507, 1.302, 10.005], [9.795, 5.04, 9.766], [7.07, 8.876, 7.548], [2.007, 7.22, 12.356], [5.412, 4.1, 10.463], [6.421, 5.004, 9.591], [9.527, 4.6, 11.306], [3.893, 1.066, 11.566], [9.919, 9.79, 10.471], [3.097, 2.569, 7.724], [2.08, 8.963, 5.529], [1.762, 10.338, 6.359], [2.645, 7.499, 6.01], [8.332, 1.097, 7.009], [2.472, 10.2, 7.803], [7.482, 9.965, 5.188], [10.321, 6.966, 8.058], [2.766, 8.667, 10.089], [4.007, 6.961, 5.321], [0.507, 5.796, 8.971], [9.591, 2.354, 17.602], [2.395, 1.121, 5.604], [9.454, 9.998, 8.924], [3.96, 3.992, 9.748], [0.201, 0.15, 6.688], [9.241, 6.435, 6.937], [7.943, 5.784, 7.628], [0.225, 2.138, 10.124], [3.154, 8.936, 8.537], [0.304, 8.471, 10.687], [3.06, 2.721, 9.314], [5.884, 4.93, 5.036], [5.242, 4.609, 23.268], [5.244, 8.11, 23.262], [7.77, 1.116, 23.462], [5.154, 8.385, 21.138], [7.767, 8.114, 23.459], [3.985, 1.11, 24.845], [2.459, 3.103, 20.041], [9.235, 4.612, 24.857], [2.515, 8.107, 23.452], [2.944, 9.493, 18.03], [6.207, 8.337, 19.322], [-0.005, 1.122, 23.264], [4.487, 7.422, 15.97], [3.331, 7.877, 20.513], [3.987, 4.608, 24.851], [-0.26, 4.497, 21.163], [2.621, 8.18, 16.67], [5.275, 2.862, 25.225], [6.744, 9.718, 13.633], [-0.009, 4.61, 23.274], [9.236, 8.113, 24.846], [2.203, 6.346, 19.725], [5.424, 4.38, 21.023], [2.836, 2.856, 25.28], [6.477, 9.825, 21.715], [6.798, 4.606, 19.712], [0.027, 9.864, 25.208], [7.133, 8.265, 16.413], [1.404, 9.86, 23.741], [-0.007, 8.108, 23.264], [2.519, 1.113, 23.455], [2.837, 9.858, 25.266], [6.13, 6.507, 21.357], [5.649, 1.112, 21.092], [-0.1, 0.942, 21.087], [8.989, 6.219, 20.944], [8.086, 6.368, 25.279], [9.239, 1.114, 24.849], [5.246, 1.12, 23.266], [1.4, 2.86, 23.754], [9.071, 8.681, 14.34], [5.275, 9.861, 25.213], [0.92, 3.57, 16.262], [6.652, 6.362, 23.751], [10.045, 8.95, 17.99], [7.767, 4.613, 23.471], [2.092, 2.427, 18.184], [2.837, 6.363, 25.277], [2.39, 9.759, 19.906], [6.654, 9.864, 23.749], [9.48, 2.681, 20.843], [8.796, 7.667, 18.798], [7.37, 6.482, 19.573], [0.84, 8.156, 19.523], [3.984, 8.107, 24.841], [1.399, 6.357, 23.753], [8.088, 9.863, 25.277], [10.142, 8.036, 21.184], [0.026, 6.364, 25.225], [6.651, 2.864, 23.756], [4.177, 10.226, 20.718], [6.593, 5.867, 14.678], [8.861, 1.12, 13.975], [1.354, 3.213, 21.718], [9.275, 9.812, 20.79], [1.845, 1.178, 20.435], [4.371, 2.593, 20.476], [1.15, 9.629, 21.654], [8.088, 2.862, 25.285], [5.275, 6.361, 25.217], [0.027, 2.86, 25.228], [2.516, 4.609, 23.468], [0.645, 8.314, 16.587], [6.766, 2.933, 13.756], [0.985, 6.0, 14.555], [4.302, 4.035, 14.35], [1.905, 0.296, 14.084], [5.904, 4.484, 13.586], [5.632, 10.302, 17.06], [6.375, 6.058, 17.678], [8.4, 9.9, 13.374], [2.721, 9.525, 14.993], [0.991, 4.638, 19.597], [2.898, 0.187, 12.492], [3.583, 4.969, 20.294], [6.552, 2.82, 21.717], [9.289, 5.416, 16.489], [6.16, 6.877, 16.139], [6.807, 9.841, 18.151], [1.055, 6.397, 21.597], [0.49, 10.2, 13.405], [8.434, 10.179, 17.501], [0.876, 0.822, 15.835], [10.383, 4.701, 15.408], [8.724, 9.525, 11.527], [0.635, 1.733, 17.347], [2.26, 2.19, 14.156], [8.34, 2.587, 12.95], [9.524, 3.743, 14.21], [2.571, 6.595, 17.847], [0.435, 0.247, 18.623], [6.64, 0.642, 19.375]]}, "run_times": ["melt and quench of 2 cells with the learned potential PET-MAD, 64 runs (174 atoms): 2,381 to 6,620 s each on 4 vCPUs (AMD EPYC, Intel Xeon).", "r²SCAN relaxation, 127 runs (174 atoms): 99 to 1,526 s each on 16 vCPUs (AMD EPYC, Intel Xeon).", "HSE06 single point, 4 runs (174 atoms): 614 to 946 s each on 16 vCPUs (AMD EPYC, Intel Xeon)."]}